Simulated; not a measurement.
{"formula": "Y3Al5O12", "space_group": "Ia-3d", "property": "a dopant's or impurity's charge states, levels and formation energy", "of": {"defect": "interstitial P"}, "series": ["Guests between the atoms in Y3Al5O12 (Ia-3d)", "P between the atoms in different crystals"], "results": {"r²SCAN": {"method": {"name": "r²SCAN supercell at one k-point, searched from several starting structures in PBEsol, with more supplied afterwards, corrected for its size, and set against HSE06's band edges, with the energies of the states that are stable or nearly so from a larger supercell of 160 atoms", "program": "VASP 6.6.1 for the supercells and the alignment of the band edges, and our DFT code for the host's permittivities, gap in HSE06 and competing phases, with our own scripts for the search, the relaxations and the size correction", "known_error": "As it's run here, against 10 measured levels of interstitials (all in Si or Ge), this method was 0.08 eV off on average, or 7% of the gap (18% at worst), where guessing mid-gap is 27% off. Any that it didn't find in the gap (2) count as at its edge. That passed our mark. The tests of the method as it's run here weren't blind: the calculation, and our rules for which values count, were refined after results on those cases had been seen, though nothing was fitted to them. Formation energies were checked only for 8 interstitial 3d metals in Si, and were 0.43 eV (16%) from measured ones on average, and mostly too low.", "formation_energies": "They are VASP's, all lowered by 0.05 eV, which is our DFT code's difference from it on single points at a charge of +3, each with its own elements. That is because VASP's PAW files here are lighter."}, "values": {"host_band_gap_in_HSE06_eV": 6.25, "stable_charges": [5, 3, 1, -1, -3], "transition_levels": [{"charges": "+5/+3", "above_valence_band_eV": 2.79, "below_conduction_band_eV": 3.46}, {"charges": "+3/+1", "above_valence_band_eV": 3.95, "below_conduction_band_eV": 2.3}, {"charges": "+1/-1", "above_valence_band_eV": 4.39, "below_conduction_band_eV": 1.87}, {"charges": "-1/-3", "above_valence_band_eV": 5.54, "below_conduction_band_eV": 0.71}], "formation_energy_with_fermi_level_at_valence_band_top_eV": {"+5": -10.58, "+3": -5.0, "+2": -0.44, "+1": 2.9, "0": 7.5, "-1": 11.68, "-2": 17.68, "-3": 22.76}, "formation_energy_with_fermi_level_in_mid_gap_eV": 4.38, "growth_for_these_energies": {"favours_the_defect": "most", "chemical_potentials_from_elements_at_0_K_eV": {"P": 0.0}, "in_equilibrium_with": ["elemental P"]}, "capture_of_a_carrier": {"charge_before": -1, "captures": "hole", "zero_phonon_line_eV": 4.17, "relaxation_energy_eV": 1.29, "mean_phonon_energy_meV": 60, "huang_rhys_factor": 21.5, "classical_barrier_to_nonradiative_capture_eV": 1.61, "emission_peak_if_radiative_eV": 2.89, "emission_width_at_300_K_eV": 0.72}}, "bader_charges": {"method": "Bader's partition of r²SCAN's density in our DFT code, on VASP's structures and spins, in units of e. They are usually much smaller than formal charges.", "by_the_cell's_charge": {"+5": {"guest": 3.9, "nearest_neighbours": [{"element": "O", "count": 4, "mean_charge": -1.62, "in_the_perfect_crystal": -1.64}]}, "+3": {"guest": 2.33, "nearest_neighbours": [{"element": "O", "count": 3, "mean_charge": -1.64, "in_the_perfect_crystal": -1.64}]}, "+1": {"guest": 0.76, "nearest_neighbours": [{"element": "O", "count": 2, "mean_charge": -1.58, "in_the_perfect_crystal": -1.64}]}, "−1": {"guest": -0.74, "nearest_neighbours": [{"element": "Al", "count": 2, "mean_charge": 2.54, "in_the_perfect_crystal": 2.59}, {"element": "O", "count": 2, "mean_charge": -1.51, "in_the_perfect_crystal": -1.64}]}, "−3": {"guest": -1.98, "nearest_neighbours": [{"element": "Y", "count": 2, "mean_charge": 2.11, "in_the_perfect_crystal": 2.25}, {"element": "Al", "count": 2, "mean_charge": 2.54, "in_the_perfect_crystal": 2.59}]}}}, "second_code": {"method": "Our DFT code repeated the stable states in r²SCAN as single points on VASP's structures and spins, with its own PAW files and its own energies of the elements. It then searched each for a lower electronic state, with the spin free and the atoms held. The structures, the band edges, any change in a larger supercell and any hydrogen-like estimate are taken from the first calculation, so those aren't checked.", "levels_above_valence_band": {"(+5/+3)": {"VASP_eV": 2.79, "dft_eV": 2.83, "difference_as_percent_of_the_gap": 0.7}, "(+3/+1)": {"VASP_eV": 3.95, "dft_eV": 3.97, "difference_as_percent_of_the_gap": 0.3}, "(+1/−1)": {"VASP_eV": 4.39, "dft_eV": 4.37, "difference_as_percent_of_the_gap": -0.2}, "(−1/−3)": {"VASP_eV": 5.54, "dft_eV": 5.53, "difference_as_percent_of_the_gap": -0.2}}, "formation_energy_from_the_elements_in_mid_gap": {"VASP_eV": 4.43, "dft_eV": 4.38, "difference_as_percent": -1.2}, "search_by_charge": {"+5": "It found no state more than 0.05 eV lower.", "+3": "It found no state more than 0.05 eV lower.", "+1": "It found no state more than 0.05 eV lower.", "−1": "It found no state more than 0.05 eV lower.", "−3": "It found no state more than 0.05 eV lower."}}}, "HSE06": {"method": {"name": "HSE06 supercell at one k-point, with the atoms relaxed from where r²SCAN left them after a search in PBEsol, and also from where the other hybrid did, and from the structures that were supplied afterwards, and corrected for its size, with r²SCAN's changes of energy in a larger supercell of 160 atoms", "program": "Our DFT code, after the semilocal runs in VASP 6.6.1, with our own scripts for the search, the relaxations and the size correction", "known_error": "As it's run here, against 9 measured levels of interstitials (all in Si or Ge), this method was 0.13 eV off on average, or 12% of the gap (28% at worst), where guessing mid-gap is 26% off. Any that it didn't find in the gap (2) count as at its edge. That missed our pass mark, since it lacked over a fifth of the levels. It gave no value for 1 more. The tests of the method as it's run here weren't blind: the calculation, and our rules for which values count, were refined after results on those cases had been seen, though nothing was fitted to them."}, "values": {"host_band_gap_eV": 6.28, "stable_charges": [5, 3, 1, -1, -3], "transition_levels": [{"charges": "+5/+3", "above_valence_band_eV": 2.84, "below_conduction_band_eV": 3.44}, {"charges": "+3/+1", "above_valence_band_eV": 4.01, "below_conduction_band_eV": 2.27}, {"charges": "+1/-1", "above_valence_band_eV": 4.38, "below_conduction_band_eV": 1.9}, {"charges": "-1/-3", "above_valence_band_eV": 5.54, "below_conduction_band_eV": 0.75}]}}, "DD-RSH-CAM": {"method": {"name": "DD-RSH-CAM supercell at one k-point, with the atoms relaxed from where r²SCAN left them after a search in PBEsol, and also from where the other hybrid did, and from the structures that were supplied afterwards, and corrected for its size, with r²SCAN's changes of energy in a larger supercell of 160 atoms", "program": "Our DFT code, after the semilocal runs in VASP 6.6.1, with our own scripts for the search, the relaxations and the size correction", "known_error": "As it's run here, against 9 measured levels of interstitials (all in Si or Ge), this method was 0.23 eV off on average, or 20% of the gap (54% at worst), and mostly too high, where guessing mid-gap is 26% off. Any that it didn't find in the gap (2) count as at its edge. That missed our pass mark, since it lacked over a fifth of the levels. It gave no value for 1 more. The tests of the method as it's run here weren't blind: the calculation, and our rules for which values count, were refined after results on those cases had been seen, though nothing was fitted to them."}, "values": {"host_band_gap_eV": 8.08, "stable_charges": [5, 3, 1, -1, -3], "transition_levels": [{"charges": "+5/+3", "above_valence_band_eV": 4.14, "below_conduction_band_eV": 3.94}, {"charges": "+3/+1", "above_valence_band_eV": 5.4, "below_conduction_band_eV": 2.68}, {"charges": "+1/-1", "above_valence_band_eV": 5.58, "below_conduction_band_eV": 2.5}, {"charges": "-1/-3", "above_valence_band_eV": 6.83, "below_conduction_band_eV": 1.25}]}}}, "agreement": "The functionals r²SCAN, HSE06 and DD-RSH-CAM agree that this defect can turn positive (a donor level) or negative (an acceptor level), and that it is stable at a charge of +5, +3, +1, −1 and −3. A level counts here however deep it is, and needn't dope the crystal. Of the levels that can be compared, (+5/+3) differs most: r²SCAN, HSE06 and DD-RSH-CAM put it 45%, 45% and 51% of the way up their gaps, and differ by 6% of the gap. These results aren't independent: they share the structures that were supplied, the hybrids otherwise start from r²SCAN's structures and spins, or from each other's, and try no other charge, and r²SCAN takes HSE06's band edges.", "formation_energy_from_the_elements_in_mid_gap": {"about": "The guest comes from its element at 0 K, and any atom that it replaces returns to its own, so no compound limits their chemical potentials. The Fermi level is in the middle of HSE06's gap, and each method has its own lowest charge there. The elements have r²SCAN's structures and magnetic orders in each method, but for weak moments and moves worth under 0.05 eV, and any change that r²SCAN found in a larger supercell is added in each. Unless it's noted otherwise, the r²SCAN and rev-vdW-DF2 values are VASP's, shifted by our DFT code's difference from it on single points in r²SCAN. The HSE06 value comes from the same code and supercells as its levels, with no dispersion forces. The rev-vdW-DF2 value comes from single points in VASP on r²SCAN's structures and spins, at each charge within 0.5 eV of the lowest in r²SCAN. HSE06's and rev-vdW-DF2's formation energies haven't been checked against measurements.", "r²SCAN": {"program": "VASP, shifted towards our DFT code", "charge": 3, "energy_eV": 4.38}, "HSE06": {"program": "our DFT code", "charge": 3, "energy_eV": 4.09, "by_charge_with_fermi_level_at_valence_band_top_eV": {"+5": -11.02, "+3": -5.33, "+1": 2.69, "−1": 11.45, "−3": 22.52}}, "rev-vdW-DF2": {"program": "VASP, shifted towards our DFT code", "charge": 3, "energy_eV": 4.67}, "agreement": {"on_the_sign": "they agree", "spread_eV": 0.58, "spread_as_percent_of_the_mean_size": 13}}, "explaining_quantities": {"about": "These are for the first supercell, and the charges that came out stable, except those whose energy is only an estimate. Each functional relaxes from the last one's structure, and stops once it's predicted to gain under 8 meV more (16 in r²SCAN, after its first step), so distances may be a few hundredths of an Å off its own minimum, or still the last one's. One k-point can split bonds that should be equal, by as much as 6% for a soft centre in a narrow gap, and so a splitting of that size doesn't show a real distortion. A guest's move off its site may be false too. Orbitals are Kohn–Sham ones at the supercell's one k-point, which misses the band edges, and count from that functional's own valence-band top with no correction for the cell's charge, so they aren't transition levels. The nearest atoms needn't all be bonded.", "host_band_edges_on_r²SCAN's_structure_with_the_mean_potentials_aligned": {"r²SCAN": {"valence_band_top_eV": 0.0, "conduction_band_bottom_eV": 5.12}, "HSE06": {"valence_band_top_eV": -0.83, "conduction_band_bottom_eV": 5.42}}, "host_static_permittivity_in_r²SCAN_principal_values": [11.2, 11.2, 11.2], "r²SCAN": {"moments_and_shares": "within VASP's atomic spheres", "by_charge": {"+5": {"nearest_atoms_Å": {"O": [1.52, 1.53, 1.53, 1.59]}, "largest_move_of_a_host_atom_Å": 2.92, "the_cell's_moment_μB": 0, "highest_filled_orbital": {"eV": -0.13, "percent_on_the_guest": 0}, "lowest_empty_orbital": {"eV": 5.38, "percent_on_the_guest": 0}}, "+3": {"nearest_atoms_Å": {"O": [1.58, 1.58, 1.61], "Al": [2.22]}, "largest_move_of_a_host_atom_Å": 1.52, "the_cell's_moment_μB": 0, "highest_filled_orbital": {"eV": 0.83, "percent_on_the_guest": 28}, "lowest_empty_orbital": {"eV": 5.23, "percent_on_the_guest": 0}}, "+1": {"nearest_atoms_Å": {"O": [1.62, 1.7, 2.55], "Al": [2.26]}, "largest_move_of_a_host_atom_Å": 1.46, "the_cell's_moment_μB": 0, "highest_filled_orbital": {"eV": 2.66, "percent_on_the_guest": 36}, "lowest_empty_orbital": {"eV": 5.4, "percent_on_the_guest": 3}}, "-1": {"nearest_atoms_Å": {"O": [1.83, 2.09], "Al": [2.14, 2.23]}, "largest_move_of_a_host_atom_Å": 0.76, "the_cell's_moment_μB": 0, "highest_filled_orbital": {"eV": 2.72, "percent_on_the_guest": 37}, "lowest_empty_orbital": {"eV": 5.47, "percent_on_the_guest": 0}}, "-3": {"nearest_atoms_Å": {"Al": [2.19, 2.23], "Y": [2.54, 2.59]}, "largest_move_of_a_host_atom_Å": 2.96, "the_cell's_moment_μB": 0, "highest_filled_orbital": {"eV": 2.7, "percent_on_the_guest": 41}, "lowest_empty_orbital": {"eV": 5.46, "percent_on_the_guest": 1}}}}, "HSE06": {"moments_and_shares": "Hirshfeld's and Voronoi's, in our DFT code", "by_charge": {"+5": {"nearest_atoms_Å": {"O": [1.52, 1.53, 1.53, 1.59]}, "largest_move_of_a_host_atom_Å": 2.91, "the_cell's_moment_μB": 0, "highest_filled_orbital": {"eV": -0.14, "percent_on_the_guest": 0}, "lowest_empty_orbital": {"eV": 6.58, "percent_on_the_guest": 0}}, "+3": {"nearest_atoms_Å": {"O": [1.58, 1.58, 1.6], "Al": [2.22]}, "largest_move_of_a_host_atom_Å": 1.51, "the_cell's_moment_μB": 0, "highest_filled_orbital": {"eV": 0.99, "percent_on_the_guest": 31}, "lowest_empty_orbital": {"eV": 6.43, "percent_on_the_guest": 0}}, "+1": {"nearest_atoms_Å": {"O": [1.62, 1.69, 2.53], "Al": [2.27]}, "largest_move_of_a_host_atom_Å": 1.47, "the_cell's_moment_μB": 0, "highest_filled_orbital": {"eV": 2.95, "percent_on_the_guest": 39}, "lowest_empty_orbital": {"eV": 6.57, "percent_on_the_guest": 4}}, "-1": {"nearest_atoms_Å": {"O": [1.82, 2.08], "Al": [2.15, 2.24]}, "largest_move_of_a_host_atom_Å": 0.74, "the_cell's_moment_μB": 0, "highest_filled_orbital": {"eV": 3.12, "percent_on_the_guest": 47}, "lowest_empty_orbital": {"eV": 6.63, "percent_on_the_guest": 1}}, "-3": {"nearest_atoms_Å": {"Al": [2.19, 2.23], "Y": [2.54, 2.6]}, "largest_move_of_a_host_atom_Å": 2.97, "the_cell's_moment_μB": 0, "highest_filled_orbital": {"eV": 3.06, "percent_on_the_guest": 54}, "lowest_empty_orbital": {"eV": 6.59, "percent_on_the_guest": 3}}}}, "DD-RSH-CAM": {"moments_and_shares": "Hirshfeld's and Voronoi's, in our DFT code", "by_charge": {"+5": {"nearest_atoms_Å": {"O": [1.51, 1.52, 1.52, 1.57]}, "largest_move_of_a_host_atom_Å": 2.88, "the_cell's_moment_μB": 0, "highest_filled_orbital": {"eV": -0.14, "percent_on_the_guest": 0}, "lowest_empty_orbital": {"eV": 8.4, "percent_on_the_guest": 0}}, "+3": {"nearest_atoms_Å": {"O": [1.56, 1.57, 1.59], "Al": [2.22]}, "largest_move_of_a_host_atom_Å": 1.49, "the_cell's_moment_μB": 0, "highest_filled_orbital": {"eV": 1.29, "percent_on_the_guest": 34}, "lowest_empty_orbital": {"eV": 8.25, "percent_on_the_guest": 0}}, "+1": {"nearest_atoms_Å": {"O": [1.61, 1.67, 2.54], "Al": [2.27]}, "largest_move_of_a_host_atom_Å": 1.49, "the_cell's_moment_μB": 0, "highest_filled_orbital": {"eV": 3.51, "percent_on_the_guest": 42}, "lowest_empty_orbital": {"eV": 8.41, "percent_on_the_guest": 3}}, "-1": {"nearest_atoms_Å": {"O": [1.77, 2.14], "Al": [2.16, 2.26]}, "largest_move_of_a_host_atom_Å": 0.76, "the_cell's_moment_μB": 0, "highest_filled_orbital": {"eV": 3.64, "percent_on_the_guest": 50}, "lowest_empty_orbital": {"eV": 8.46, "percent_on_the_guest": 1}}, "-3": {"nearest_atoms_Å": {"Al": [2.19, 2.24], "Y": [2.57, 2.59]}, "largest_move_of_a_host_atom_Å": 2.98, "the_cell's_moment_μB": 0, "highest_filled_orbital": {"eV": 3.61, "percent_on_the_guest": 56}, "lowest_empty_orbital": {"eV": 8.41, "percent_on_the_guest": 3}}}}}, "structure": {"host": {"relaxed_in": "r²SCAN", "relaxed_by": "our DFT code", "cell": {"a": 12.01}, "sites": [["Y", "24c", 0.125, 0, 0.25], ["Al", "16a", 0, 0, 0], ["Al", "24d", 0.375, 0, 0.25], ["O", "96h", 0.0307, 0.0504, 0.649]], "starting_structure": "a measured one from the Crystallography Open Database"}, "defect_in_r²SCAN": {"supercell_vectors_Å": [[6.005, 6.005, -6.005], [6.005, 6.005, 6.005], [6.005, -6.005, -6.005]], "the_16_nearest_atoms_from_the_guest_by_charge_Å": {"+5": [["O", -1.22, -0.86, 0.32], ["O", 0.41, 0.91, 1.16], ["O", 1.09, -0.96, -0.49], ["O", -0.2, 1.09, -1.15], ["Al", 1.43, 1.91, -1.65], ["Y", -0.12, -3.0, -0.14], ["Y", -0.31, 3.12, 0.24], ["O", 2.56, -0.88, 1.76], ["O", -1.91, 0.83, 2.58], ["Al", -0.13, 1.42, 3.03], ["Al", 2.98, -1.54, 0.04], ["O", 2.03, 2.73, -0.3], ["O", -2.76, -0.78, -1.89], ["O", 2.08, 0.66, -2.65], ["O", 0.24, -2.64, 2.23], ["Al", -3.17, -1.47, -0.17]], "+3": [["O", -0.05, 0.64, 1.44], ["O", 1.35, 0.43, -0.71], ["O", 0.19, -1.59, 0.14], ["Al", -1.7, 0.6, -1.29], ["O", -2.63, -0.05, 0.14], ["O", -1.0, -0.53, -2.48], ["O", -1.37, 2.24, -0.75], ["Al", 1.03, 0.11, 2.79], ["Y", 2.68, -1.42, -0.35], ["Al", 2.56, 1.71, -0.29], ["O", 2.1, -1.05, 2.06], ["Al", -0.53, -2.89, 1.21], ["O", 1.77, 2.78, 0.84], ["Y", -2.11, 0.18, 2.68], ["Y", -0.58, -2.84, -1.9], ["Y", -0.64, 3.35, 1.13]], "+1": [["O", 0.19, -0.56, -1.51], ["O", -1.5, 0.15, 0.79], ["Al", 0.26, 2.22, -0.3], ["O", 1.13, 1.93, 1.23], ["Al", 1.22, -2.01, 1.19], ["O", 2.49, -0.87, 0.6], ["O", 0.16, -2.87, 0.0], ["O", -0.92, 2.2, -1.63], ["Y", -0.2, 0.86, 2.77], ["Al", -0.25, -2.31, -1.84], ["O", -2.02, -1.85, -1.15], ["O", 0.13, -1.6, 2.53], ["Y", -1.72, -2.21, 1.27], ["Al", 2.85, 0.95, 1.32], ["Y", -0.27, 0.82, -3.28], ["Y", 2.84, -0.69, -1.76]], "-1": [["O", -1.57, 0.94, -0.15], ["O", 1.76, -1.09, 0.33], ["Al", 0.88, 1.68, 1.0], ["Al", 0.65, -1.97, -0.82], ["Al", -2.46, -0.3, 0.75], ["O", -0.58, -1.65, -2.06], ["O", 1.15, 2.23, -1.07], ["Y", 0.6, -1.67, 2.15], ["Y", -0.83, 1.39, -2.28], ["O", 0.38, 0.85, 2.65], ["O", -1.86, -1.37, 2.01], ["O", -0.02, -3.07, 0.41], ["Al", 2.15, 1.3, -2.2], ["O", -3.0, -1.46, -0.46], ["O", 2.58, 1.67, 1.4], ["O", -0.01, 3.19, 1.15]], "-3": [["Al", -1.08, -1.11, -1.55], ["Al", -0.87, 0.67, 1.94], ["Y", 2.38, 0.81, 0.3], ["Y", -0.85, 2.08, -1.29], ["O", 0.99, 1.33, 2.26], ["O", 1.91, -1.99, 0.56], ["O", 0.43, -2.14, -1.94], ["O", -0.49, -1.21, 2.61], ["Al", 0.64, -2.28, 1.74], ["O", -2.1, -2.04, -0.24], ["O", -1.28, 2.42, 1.23], ["O", -1.59, 0.31, -2.55], ["O", 1.64, 1.93, -1.67], ["O", -2.63, 0.04, 1.54], ["O", 2.81, -0.6, -1.6], ["Al", 2.17, -2.38, -1.24]]}}}, "notes": {"on all the methods": ["Charges from +5 to −3 were calculated, in a supercell of 80 atoms whose images lie 10.4 Å apart. There, at one mean-value k-point, away from Γ, VASP relaxed 160 defect structures with PBEsol, and then, with r²SCAN, the best at each charge that the defect held. A relaxation stops, often at its first step in the second functional, once it is predicted to gain under 4 meV more in the first or 8 meV in the second (16 after its first step), and that gain is counted. One that runs out of steps may have up to 50 meV left. The size correction (after Kumagai and Oba) uses a static permittivity of 11.2. Of the structures in PBEsol, 84 began from random places, at charges of +5, +3, +1, 0, −1, −2 and −3, and 17 of these came to no usable end. Where PBEsol left other forms near the best there, the lowest few were relaxed in r²SCAN too. Last, 18 in PBEsol began from the best structure of a nearby charge. That stage, with its finds carried to nearby charges, lowered the first supercell's own state by 0.23 eV at +2, 0.35 eV at +1, 0.17 eV at 0, 0.15 eV at −1 and 0.36 eV at −3. Since the first supercell's size can decide between close structures, one more of them, at a charge of +3, was relaxed in r²SCAN in a larger one too. For the charge +3 such a structure lies 0.26 eV (4% of HSE06's gap) below the earlier choice there, and about level with it in the first supercell. It takes that one's place in both cells. Unless it was supplied later, a structure that was replaced didn't go on to the hybrids, in which it could be the lower. After all that, two more structures were supplied, since other runs of ours suggested a lower state or a further stable charge. At +5 and +4 there were two that we had reached by relaxations, at this charge or others, from a starting structure with the guest in a host atom's place and that atom beside it. Each was relaxed in r²SCAN in the first supercell and, if it was sound there, in the larger one, which decides. That lowered r²SCAN's own state by 1.35 eV at +5. At +4 it gave no clearly lower state that is counted in r²SCAN. Each form that we had reached so was also tried in PBEsol at any nearby charge where it seemed promising, and only the best were supplied.", "But for what was supplied, only its likeliest places and some random ones were calculated, so a lower one may have been missed.", "A guest that takes a host atom's site, and leaves that atom between the others, can count as this defect too, but the search often misses such forms. The values aren't compared with those of the two as separate defects, which may cost less.", "At a charge of −3 it has in effect taken one O's site in the first supercell, so the atom without a site is the host's.", "At a charge of +5 it has pushed one Al so far that it may have taken that atom's site, and left that atom as the interstitial. The two may then cost less apart.", "Only the nearest neighbours are listed, so longer bonds may be left out.", "Every value leaves out spin–orbit coupling, which in r²SCAN hardly changes the host's gap.", "The host was relaxed with its symmetry kept. On a coarser k-mesh that both codes took, VASP's gap with the supercell's PAW files differs from our DFT code's in HSE06 by +0.012 eV (+0.2%).", "DD-RSH-CAM's share of exact exchange comes from the electronic permittivity in r²SCAN, and wasn't made self-consistent. Fitted to the screening in the random-phase approximation on r²SCAN's bands, its inverse range is 1.45 Å⁻¹.", "The search can still miss a lower structure. In 91 settled defects of a random sample, twelve further random starting structures at each charge that they held lowered the least energy at some Fermi level by over 0.1 eV in 11, in r²SCAN's first supercell. The median of those falls was 0.4 eV (17% of the gap), and the largest 1.9 eV. Counting unstable charges too, 27 of 424 states fell by over 0.1 eV. This record's values include no such further random structures.", "At a charge of +2, +1, 0, −1 and −3, the stage with random starts replaced the search's earlier state, for a gain of under 0.5 eV. That earlier state didn't go on to any larger supercell or hybrid, where it could be the lower. ", "To scale any error here, 0.1 eV is 1.6% of this crystal's gap in HSE06. The tests and other runs of ours that the methods' notes cite mostly used earlier builds of the programs."], "on r²SCAN": ["Aligned by the mean electrostatic potential, HSE06's valence-band top lies 0.83 eV below r²SCAN's, and its conduction-band bottom 0.31 eV above r²SCAN's, whose gap is 5.12 eV with the supercell's settings. Unless it is said below, a deep level stays put while those edges move, so its depth changes by that edge's shift.", "With r²SCAN, VASP also relaxed the states that are stable or nearly so in a larger supercell, of 160 atoms whose images lie 12.0 Å apart, and corrected them likewise. That changed their energies by +0.35 eV at +5, −0.04 eV at +4, −0.16 eV at +3, +0.02 eV at +2, −0.04 eV at +1, −0.11 eV at 0, −0.23 eV at −1, −0.20 eV at −2 and +0.11 eV at −3. The results include those changes, while the structures and the relaxation that follows a capture are the first cell's. Any other charge takes the change of the nearest one that was repeated, or of that one's earlier structure where the larger cell chose another. Counting from the valence-band top, and with the structures that the larger cell chose, the first cell alone gave (+5/+3) at 3.04 eV; (+3/+1) at 3.89 eV; (+1/−1) at 4.48 eV; (−1/−3) at 5.37 eV. A still larger cell might move (+5/+3), (−1/−3) and the formation energy by up to as much again, either way.", "The level (+5/+3) takes more than one electron at once (negative U), and there the charge +4 lies 1.48 eV higher. The level (+3/+1) takes more than one electron at once (negative U), and there the charge +2 lies 0.61 eV higher. The level (+1/−1) takes more than one electron at once (negative U), and there the charge 0 lies 0.21 eV higher. The level (−1/−3) takes more than one electron at once (negative U), and there the charge −2 lies 0.46 eV higher.", "At a charge of −3, it has 2 Al at 2.19 to 2.23 Å and 2 Y at 2.54 to 2.59 Å, and one O atom has moved 3.0 Å away from it. At a charge of −1, it has 2 O at 1.83 to 2.09 Å and 2 Al at 2.14 to 2.23 Å, and one O atom has moved 0.8 Å away from it. At a charge of +1, it has 2 O at 1.62 to 1.70 Å, and one Al atom has moved 1.5 Å away from it. At a charge of +3, it has 3 O at 1.58 to 1.61 Å, and one Al atom has moved 1.5 Å away from it. At a charge of +5, it has 4 O at 1.52 to 1.59 Å, and one Al atom has moved 2.9 Å away from it.", "At a charge of −1 the defect can capture a hole from the valence-band top, which frees 4.17 eV. The atoms then move, by 2.9 amu^½ Å in mass-weighted distance, and give 1.29 eV to phonons, so the emission peaks at 2.89 eV. Of that relaxation, 0.41 eV is the correction for the cell's size, mostly for the ions' polarisation beyond it. The motion and its forces are only those within the cell. By the forces that set off that motion, the phonons' mean energy is 60 meV, and so the Huang–Rhys factor is 22. That makes the band 0.65 eV wide at half its height in the cold, and 0.72 eV at 300 K. The two states' parabolas cross 1.6 eV up, which is the classical barrier to capture without light. Any error in HSE06's gap passes into these energies. This capture is at the level (0/−1), 4.17 eV above the valence-band top and 2.08 eV below the conduction-band bottom. That isn't among the levels above, since the state at a charge of 0 misses being stable by 0.21 eV where it comes nearest. In that state, with one unpaired electron and 45% of the atoms' spin on one P, it has 2 O at 1.77 to 2.04 Å and 1 Al at 2.14 Å. Stiff modes rule the phonons' mean energy, so the Huang–Rhys factor is a lower bound. The hole is taken from its band's edge, though by this method it first traps itself in this crystal, by 0.66 eV, which would lower the zero-phonon line by as much. In our tests of an earlier version of this method in GaN, emission peaks were 0.15 to 0.9 eV too low, or 4 to 26% of its gap.", "At a charge of +5 the correction for the cell's size is 4.9 eV. It takes the charge as a point, and hasn't been tested here at so high a charge, so what rests on that state is less sure than usual.", "With the Fermi level at the valence-band top, the formation energy is −6.31 eV at a charge of +4. By these runs that charge is never stable.", "With the Fermi level less than 2.12 eV above the valence-band top its energy is below zero, so it would form until it had pushed the Fermi level back.", "The size correction reaches 4.9 eV in the first supercell, so the energy at a charge of +5 and +3 is less sure. HSE06 often makes so wide a gap too narrow, by a few tenths of an eV or, in the widest, by over 2 eV, so levels may lie further from one edge or both than is given, and one just inside the true gap may be missed. The edges' error also passes into the formation energies of charged states, and of those with a shallow or localised carrier.", "The chemical potentials rest on energies at 0 K in r²SCAN, by our DFT code, of the elements, the host and any competing phases, each relaxed within its symmetry and searched for lower magnetic states in small cells. Those phases were picked from lists of known and predicted crystals by earlier calculations and learned potentials' estimates, so one may have been missed. Unmeasured cells that seem to be only the host with a little of the guest weren't counted."], "on HSE06": ["Our DFT code then relaxed the perfect cell and twelve of the defect's structures in HSE06, on the same lattice. The perfect cell's atoms moved by up to 0.01 Å, which gained 0.02 eV, and the defect's structures were given the same moves beforehand. The valence-band top and the gap of 6.28 eV are HSE06's by our DFT code for the crystal's own cell, whose atoms were relaxed likewise, but on a k-mesh and with its symmetry kept. That widened the gap by 0.03 eV.", "At each structure's end our DFT code searched for a lower electronic state, with the net spin free. The atoms were held in that search, so it can miss a state that is lower only once they have moved. For the states that count it found none more than 0.03 eV lower.", "At a charge of −1 the defect was also relaxed from the structure and spin that it has in DD-RSH-CAM, which gave no clearly lower state that it holds tightly. Last, this hybrid relaxed the defect straight from each supplied structure. At +5 that gave the state that counts, whose gain on relaxing is from there. At +4 that gave no clearly lower state that is counted.", "With r²SCAN, VASP also relaxed the states that are stable or nearly so in a larger supercell, of 160 atoms whose images lie 12.0 Å apart, and corrected them likewise. That changed their energies by +0.35 eV at +5, −0.04 eV at +4, −0.16 eV at +3, +0.02 eV at +2, −0.04 eV at +1, −0.11 eV at 0, −0.23 eV at −1, −0.20 eV at −2 and +0.11 eV at −3. HSE06 wasn't run in that cell, and its energies at those charges are given the same changes. A still larger cell might move a level by up to as much again, either way. Any other charge takes the change of the nearest one that was repeated, or of that one's earlier structure where the larger cell chose another.", "As the Fermi level rises through the gap, the defect's charge goes from +5 to +3, then +1, then −1, then −3. (+5/+3) lies 2.84 eV above the valence-band top and 3.44 eV below the conduction-band bottom. It takes more than one electron at once (negative U), and there the charge +4 lies 1.61 eV higher. (+3/+1) lies 4.01 eV above the valence-band top and 2.27 eV below the conduction-band bottom. It takes more than one electron at once (negative U), and there the charge +2 lies 0.76 eV higher. (+1/−1) lies 4.38 eV above the valence-band top and 1.90 eV below the conduction-band bottom. It takes more than one electron at once (negative U), and there the charge 0 lies 0.34 eV higher. (−1/−3) lies 5.54 eV above the valence-band top and 0.75 eV below the conduction-band bottom. It takes more than one electron at once (negative U), and there the charge −2 lies 0.61 eV higher.", "Counting from the valence-band top, the study from r²SCAN's energies, in HSE06's gap of 6.25 eV on r²SCAN's structure, has (+5/+3) at 2.79 eV; (+3/+1) at 3.95 eV; (+1/−1) at 4.39 eV; (−1/−3) at 5.54 eV.", "At a charge of −3, it has 2 Al at 2.19 to 2.23 Å and 2 Y at 2.54 to 2.60 Å, and one O atom has moved 3.0 Å away from it. At a charge of −1, it has 2 O at 1.82 to 2.08 Å and 1 Al at 2.15 Å, and one O atom has moved 0.7 Å away from it. At a charge of +1, it has 2 O at 1.62 to 1.69 Å, and one Al atom has moved 1.5 Å away from it. At a charge of +3, it has 3 O at 1.59 Å, and one Al atom has moved 1.5 Å away from it. At a charge of +5, it has 4 O at 1.52 to 1.59 Å, and one Al atom has moved 2.9 Å away from it.", "The defect's own relaxation in HSE06 gained 0.02 eV at +5, 0.02 eV at +4, 0.03 eV at +3, 0.03 eV at +2, 0.02 eV at +1, 0.03 eV at 0, 0.02 eV at −1, 0.02 eV at −2 and 0.01 eV at −3.", "The following capture's numbers are only for information, and aren't settled, since one of its two states isn't counted as stable. At a charge of −1 the defect can capture a hole from the valence-band top, which frees 4.04 eV. The atoms then move, by 2.9 amu^½ Å in mass-weighted distance, and give 1.27 eV to phonons, so the emission peaks at 2.77 eV. Of that relaxation, 0.42 eV is the correction for the cell's size, mostly for the ions' polarisation beyond it. The motion and its forces are only those within the cell. By the forces that set off that motion, the phonons' mean energy is 61 meV, and so the Huang–Rhys factor is 21. That makes the band 0.66 eV wide at half its height in the cold, and 0.72 eV at 300 K. The two states' parabolas cross 1.5 eV up, which is the classical barrier to capture without light. Any error in HSE06's gap passes into these energies. This capture is at the level (0/−1), 4.04 eV above the valence-band top and 2.24 eV below the conduction-band bottom. That isn't among the levels above, since the state at a charge of 0 misses being stable by 0.34 eV where it comes nearest. In that state, with one unpaired electron and 48% of the atoms' spin on one P, it has 2 O at 1.75 to 2.04 Å.", "At a charge of +5 the correction for the cell's size is 3.7 eV. It takes the charge as a point, and hasn't been tested here at so high a charge, so what rests on that state is less sure than usual.", "HSE06 often makes so wide a gap too narrow, by a few tenths of an eV or, in the widest, by over 2 eV, so levels may lie further from one edge or both than is given, and one just inside the true gap may be missed."], "on DD-RSH-CAM": ["Our DFT code then relaxed the perfect cell and twelve of the defect's structures in DD-RSH-CAM, on the same lattice. The perfect cell's atoms moved by up to 0.02 Å, which gained 0.08 eV, and the defect's structures were given the same moves beforehand. The valence-band top and the gap of 8.08 eV are DD-RSH-CAM's by our DFT code for the crystal's own cell, whose atoms were relaxed likewise, but on a k-mesh and with its symmetry kept. That widened the gap by 0.01 eV. DD-RSH-CAM's share of exact exchange falls from 100% at short range to 29% at long range, which is the inverse of the crystal's electronic permittivity, and is half way between at 0.3 Å.", "At each structure's end our DFT code searched for a lower electronic state, with the net spin free. The atoms were held in that search, so it can miss a state that is lower only once they have moved. For the states that count it found none more than 0.03 eV lower.", "At a charge of −1 the defect was also relaxed from the structure and spin that it has in HSE06, which gave no clearly lower state that it holds tightly. Last, this hybrid relaxed the defect straight from each supplied structure. At +5 that gave the state that counts, whose gain on relaxing is from there. At +4 that gave no clearly lower state that is counted.", "With r²SCAN, VASP also relaxed the states that are stable or nearly so in a larger supercell, of 160 atoms whose images lie 12.0 Å apart, and corrected them likewise. That changed their energies by +0.35 eV at +5, −0.04 eV at +4, −0.16 eV at +3, +0.02 eV at +2, −0.04 eV at +1, −0.11 eV at 0, −0.23 eV at −1, −0.20 eV at −2 and +0.11 eV at −3. DD-RSH-CAM wasn't run in that cell, and its energies at those charges are given the same changes. A still larger cell might move a level by up to as much again, either way. Any other charge takes the change of the nearest one that was repeated, or of that one's earlier structure where the larger cell chose another.", "As the Fermi level rises through the gap, the defect's charge goes from +5 to +3, then +1, then −1, then −3. (+5/+3) lies 4.14 eV above the valence-band top and 3.94 eV below the conduction-band bottom. It takes more than one electron at once (negative U), and there the charge +4 lies 2.00 eV higher. (+3/+1) lies 5.40 eV above the valence-band top and 2.68 eV below the conduction-band bottom. It takes more than one electron at once (negative U), and there the charge +2 lies 0.87 eV higher. (+1/−1) lies 5.58 eV above the valence-band top and 2.50 eV below the conduction-band bottom. It takes more than one electron at once (negative U), and there the charge 0 lies 0.43 eV higher. (−1/−3) lies 6.83 eV above the valence-band top and 1.25 eV below the conduction-band bottom. It takes more than one electron at once (negative U), and there the charge −2 lies 0.74 eV higher.", "Counting from the valence-band top, the study from r²SCAN's energies, in HSE06's gap of 6.3 eV, has (+5/+3) at 2.79 eV; (+3/+1) at 3.95 eV; (+1/−1) at 4.39 eV; (−1/−3) at 5.54 eV. That puts (+5/+3) 3.46 eV, (+3/+1) 2.30 eV, (+1/−1) 1.87 eV and (−1/−3) 0.71 eV below HSE06's conduction-band bottom.", "At a charge of −3, it has 2 Al at 2.19 to 2.24 Å and 2 Y at 2.58 Å, and one O atom has moved 3.0 Å away from it. At a charge of −1, it has 2 O at 1.77 to 2.14 Å, and one O atom has moved 0.8 Å away from it. At a charge of +1, it has 2 O at 1.61 to 1.67 Å, and one Al atom has moved 1.5 Å away from it. At a charge of +3, it has 3 O at 1.57 Å, and one Al atom has moved 1.5 Å away from it. At a charge of +5, it has 4 O at 1.51 to 1.57 Å, and one Al atom has moved 2.9 Å away from it.", "The defect's own relaxation in DD-RSH-CAM gained 0.11 eV at +5, 0.11 eV at +4, 0.10 eV at +3, 0.14 eV at +2, 0.09 eV at +1, 0.09 eV at 0, 0.15 eV at −1, 0.05 eV at −2 and 0.06 eV at −3.", "The following capture's numbers are only for information, and aren't settled, since one of its two states isn't counted as stable. At a charge of −1 the defect can capture a hole from the valence-band top, which frees 5.15 eV. The atoms then move, by 4.2 amu^½ Å in mass-weighted distance, and give 1.27 eV to phonons, so the emission peaks at 3.88 eV. Of that relaxation, 0.43 eV is the correction for the cell's size, mostly for the ions' polarisation beyond it. The motion and its forces are only those within the cell. By the forces that set off that motion, the phonons' mean energy is 67 meV, and so the Huang–Rhys factor is 19. That makes the band 0.69 eV wide at half its height in the cold, and 0.74 eV at 300 K. The two states' parabolas cross 3.0 eV up, which is the classical barrier to capture without light. Any error in DD-RSH-CAM's gap passes into these energies. This capture is at the level (0/−1), 5.15 eV above the valence-band top and 2.93 eV below the conduction-band bottom. That isn't among the levels above, since the state at a charge of 0 misses being stable by 0.43 eV where it comes nearest. In that state, with one unpaired electron and 50% of the atoms' spin on one P, it has 1 O at 1.69 Å.", "At a charge of +5 the correction for the cell's size is 3.7 eV. It takes the charge as a point, and hasn't been tested here at so high a charge, so what rests on that state is less sure than usual.", "In our tests on oxides of Zn, Cd or main-group metals, DD-RSH-CAM's gap was usually wider than the measured one, in nine of them by 0.7 eV on average. So this gap may be too wide, and levels may lie nearer one edge or both than is given."]}, "run_times": ["HSE06 single point, with a search for lower states, in our DFT code, 2 runs (80 to 81 atoms): 205 to 898 s each on 8 vCPUs (AMD EPYC, Intel Xeon).", "HSE06 relaxation, with a search for lower states, in our DFT code, 11 runs (80 to 81 atoms): 130 to 1,445 s each on 8 vCPUs (AMD EPYC, Intel Xeon).", "HSE06 band edges of the host in our DFT code (80 atoms): 66 s on 16 vCPUs (AMD EPYC).", "HSE06 relaxation of the host's own cell in our DFT code (80 atoms): 94 s on 8 vCPUs (AMD EPYC).", "HSE06 band edges of the host in our DFT code (80 atoms): 434 s on 8 vCPUs (Intel Xeon).", "DD-RSH-CAM single point, with a search for lower states, in our DFT code, 2 runs (80 to 81 atoms): 325 to 1,379 s each on 8 vCPUs (AMD EPYC, Intel Xeon).", "DD-RSH-CAM relaxation, with a search for lower states, in our DFT code, 11 runs (80 to 81 atoms): 237 to 3,441 s each on 8 vCPUs (AMD EPYC, Intel Xeon).", "DD-RSH-CAM band edges of the host in our DFT code (80 atoms): 80 s on 16 vCPUs (AMD EPYC).", "DD-RSH-CAM relaxation of the host's own cell in our DFT code (80 atoms): 570 s on 8 vCPUs (Intel Xeon).", "DD-RSH-CAM band edges of the host in our DFT code (80 atoms): 540 s on 8 vCPUs (Intel Xeon).", "HSE06 relaxation, with a search for lower states, in our DFT code, 2 runs (81 atoms): 25 to 27 s each on one H100.", "DD-RSH-CAM relaxation, with a search for lower states, in our DFT code, 2 runs (81 atoms): 34 to 41 s each on one H100.", "HSE06 single point of a reference in our DFT code (4 atoms): 20 s on 8 vCPUs (AMD EPYC).", "r²SCAN single point, with a search for lower states, in our DFT code, 6 runs (80 to 81 atoms): 36 to 139 s each on 8 vCPUs (AMD EPYC, AMD EPYC 9755, Intel Xeon).", "r²SCAN single point of a reference in our DFT code (4 atoms): 3 s on 8 vCPUs (AMD EPYC)."]}